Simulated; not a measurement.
{"formula": "C14H10ClNO2", "space_group": "Cc", "property": "orbital make-up of the electronic states", "method": {"name": "r²SCAN+rVV10, with Löwdin's projections of the states", "program": "our DFT code", "known_error": "In our tests on 61 crystals, our DFT code and VASP agreed within 0.05 eV on a centre and 1 point on a share nine times in ten, but another choice of orbitals often changes a share by 10 to 60% of itself, and typically moves a centre by 0.1 eV, or by 0.3 for an early metal's d and 0.7 for a metal's p."}, "notes": ["Our DFT code projects the states on free atoms' orbitals, made orthogonal by Löwdin's method, and our own script averages over energy, so counts and shares are approximate.", "A shell's centre is the mean energy of the middle 80% of its filled states, over all its element's atoms, and its marks are the means around their 10% and 90% points. Its count includes its share of the bonds, so a formally empty shell has one too.", "What a shell has below the lowest energy that is counted, as in the 2s bands of N, O and F, is left out, so its count can be short.", "Energies are from the valence-band top, and states are counted down to −12 eV. A shell may have gaps between its marks, so its centre is a mean and needn't be a level. Weight in a distant band can pull a mark far out, and the centre too.", "The shares of the highest filled and the lowest empty state are means over any states that are degenerate with them. Those within 0.3 eV can differ, since a flatter band nearby can outweigh that state.", "The rest of the states lies in shells that aren't named, such as most elements' outer s, or in no orbital, as between the atoms.", "The remaining notes are on the crystal's structure and ground state.", "In a crystal of molecules, the gap in r²SCAN+rVV10 was typically 35 to 45% narrower than by G₀W₀ in our tests."], "values": {"filled_shells": {"C 2p": {"electrons_per_atom": 2.7, "centre_eV": -5.1, "lower_mark_eV": -9.7, "upper_mark_eV": -1.2}, "H 1s": {"electrons_per_atom": 0.7, "centre_eV": -5.96, "lower_mark_eV": -9.8, "upper_mark_eV": -3.3}, "O 2p": {"electrons_per_atom": 4.5, "centre_eV": -4.25, "lower_mark_eV": -8.4, "upper_mark_eV": -1.6}, "N 2p": {"electrons_per_atom": 3.7, "centre_eV": -5.3, "lower_mark_eV": -9.8, "upper_mark_eV": -0.2}, "Cl 3p": {"electrons_per_atom": 5.1, "centre_eV": -3.39, "lower_mark_eV": -6.6, "upper_mark_eV": -1.7}}, "shares_within_0.3_eV_of_the_valence_band_top_percent": {"C 2p": 57, "N 2p": 29, "Cl 3p": 6, "O 2p": 5, "H 1s": 1, "the rest": 2}, "shares_within_0.3_eV_of_the_conduction_band_bottom_percent": {"C 2p": 77, "O 2p": 17, "H 1s": 1, "the rest": 4}, "shares_of_the_highest_filled_state_percent": {"C 2p": 57, "N 2p": 29, "Cl 3p": 6, "O 2p": 5, "H 1s": 1, "the rest": 2}, "shares_of_the_lowest_empty_state_percent": {"C 2p": 76, "O 2p": 17, "H 1s": 1, "the rest": 5}}, "structure": {"cell": {"a": 9.196, "b": 22.245, "c": 6.911, "beta": 124.13}, "sites": [["C", "4a", 0, 0.0019, 0], ["C", "4a", 0.0026, 0.0641, 0.9892], ["C", "4a", 0.1443, 0.2727, 0.0394], ["C", "4a", 0.151, 0.324, 0.7398], ["C", "4a", 0.172, 0.0212, 0.5693], ["C", "4a", 0.1786, 0.084, 0.0475], ["C", "4a", 0.2011, 0.4961, 0.3734], ["C", "4a", 0.2033, 0.4334, 0.3626], ["C", "4a", 0.2238, 0.2822, 0.9204], ["C", "4a", 0.3505, 0.4705, 0.9433], ["C", "4a", 0.3547, 0.4023, 0.4217], ["C", "4a", 0.4205, 0.1523, 0.2981], ["C", "4a", 0.4963, 0.1949, 0.4795], ["C", "4a", 0.502, 0.1435, 0.1794], ["H", "4a", 0.0807, 0.4815, 0.8252], ["H", "4a", 0.0836, 0.4089, 0.3055], ["H", "4a", 0.1729, 0.1025, 0.8967], ["H", "4a", 0.1947, 0.24, 0.1783], ["H", "4a", 0.2109, 0.3318, 0.6446], ["H", "4a", 0.2496, 0.1163, 0.3692], ["H", "4a", 0.3412, 0.2573, 0.9701], ["H", "4a", 0.3504, 0.4219, 0.9508], ["H", "4a", 0.3553, 0.3536, 0.4111], ["H", "4a", 0.4486, 0.1108, 0.0391], ["O", "4a", 0.2239, 0.0728, 0.6009], ["O", "4a", 0.2748, 0.0255, 0.0942], ["N", "4a", 0.2672, 0.1233, 0.2383], ["Cl", "4a", 0.399, 0.2085, 0.6307]], "relaxed_in": "r²SCAN+rVV10", "starting_structure": "a measured one from the Crystallography Open Database"}, "ground_state": {"method": "r²SCAN+rVV10", "program": "our DFT code", "energy_above_hull_meV_per_atom": 254, "magnetic_order": "none"}, "notes_on_the_results": {"notes": ["The remaining notes are on the crystal's structure and ground state.", "Its volume ends 6% smaller than in the measured structure from which it began. The calculation leaves out thermal and zero-point expansion."]}, "run_times": {"this_property": ["Our DFT code, r²SCAN+rVV10 single point with density of states (56 atoms, 4×4×4 k-mesh, 9×9×9 k-mesh for the density of states): 4.3 min on 16 vCPUs (AMD EPYC)."]}}